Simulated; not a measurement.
{"formula": "Mg3Pt12Sn", "space_group": "P4/mmm", "property": "Bader charges", "method": {"name": "r²SCAN, with Bader's analysis of the density", "program": "our DFT code", "known_error": "In our tests on over 100 crystals, our DFT code's and VASP's mean charges of an element differed by 0.01 e in the median, and by about 0.3 e at most, in perchlorates, where our DFT code's match a calculation with all the electrons."}, "notes": ["Sites are numbered by element in the order of the structure's list, and are given only where an element's atoms differ by 0.05 e or more.", "A Bader charge is not an oxidation state: in a salt it's usually smaller, and in an alloy it also counts how the atoms share the space.", "Our own script averages the atoms' charges, and gives any maximum of the density on a bond between two like atoms of a non-metal or metalloid to those atoms.", "Electrons between the atoms, as in an electride, count as an atom's unless the density has a maximum there.", "The values leave out spin–orbit coupling."], "structure": {"cell": {"a": 3.949, "c": 15.837}, "sites": [["Mg", "1a", 0, 0, 0], ["Mg", "2g", 0, 0, 0.2463], ["Pt", "1c", 0.5, 0.5, 0], ["Pt", "1d", 0.5, 0.5, 0.5], ["Pt", "2h", 0.5, 0.5, 0.2469], ["Pt", "4i", 0, 0.5, 0.1233], ["Pt", "4i", 0, 0.5, 0.3697], ["Sn", "1b", 0, 0, 0.5]], "relaxed_in": "r²SCAN", "starting_structure": "a calculated one from the Alexandria database"}, "values": {"mean_charges_e": {"Mg": 1.66, "Pt": -0.52, "Sn": 1.24}, "charges_of_unlike_sites_e": {"Pt1": -0.54, "Pt2": -0.48, "Pt3": -0.52, "Pt4": -0.56, "Pt5": -0.48}, "mean_basin_volumes_Å3": {"Mg": 4.9, "Pt": 18.2, "Sn": 13.3}}, "ground_state": {"method": "r²SCAN", "program": "our DFT code", "energy_above_hull_meV_per_atom": 2, "magnetic_order": "none"}, "run_times": {"this_property": ["Our DFT code, r²SCAN single point with Bader charges (16 atoms, 864 k-points): 13 s on 16 vCPUs (AMD EPYC)."]}}